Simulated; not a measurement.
{"formula": "Y3CoSn3", "space_group": "C2/m", "property": "band gap", "method": {"name": "HSE06, without phonons or spin–orbit coupling", "program": "dft", "known_error": "In our tests HSE06 closed several narrow gaps, of up to 0.3 eV, and an optical one of 0.75 eV. A zero can also be false where the real crystal has a lower symmetry."}, "notes": ["The remaining notes are on the crystal's structure and ground state.", "r²SCAN puts the magnetic metals Cr, Fe and Co too low in energy beside many of their compounds, so one that has been made can seem unstable, most of all where that element is among its competing phases.", "r²SCAN can give a metal moments that are too large, or that the real one lacks, and can choose the wrong order."], "values": {"band_gap_eV": 0.0}, "structure": {"cell": {"a": 11.196, "b": 4.376, "c": 14.941, "beta": 108.82}, "sites": [["Y", "4i", 0.0248, 0, 0.3818], ["Y", "4i", 0.0992, 0, 0.9207], ["Y", "4i", 0.2396, 0, 0.2373], ["Co", "4i", 0.2658, 0, 0.6157], ["Sn", "4i", 0.3497, 0, 0.4597], ["Sn", "4i", 0.3726, 0, 0.923], ["Sn", "4i", 0.4761, 0, 0.7648]], "relaxed_in": "r²SCAN", "starting_structure": "a calculated one from the Alexandria database"}, "ground_state": {"method": "r²SCAN", "program": "dft", "energy_above_hull_meV_per_atom": 56, "band_gap_eV": 0.0, "band_gap_with_spin_orbit_eV": 0.0, "magnetic_order": "antiferromagnetic"}, "run_times": {"this_property": ["HSE06 single point with band energies (28 atoms, 18 k-points, bands at 12 k-points, spin-polarised): 2.7 min on 32 vCPUs (AMD EPYC).", "HSE06 single point (28 atoms, 18 k-points, spin-polarised): 62 s on 32 vCPUs (AMD EPYC).", "Together these used 2.0 vCPU-hours."]}}